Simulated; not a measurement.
{"material": "TiN(001) on Pt₂Si(112) (ThH₂ structure)", "family": "metal films on silicides and a germanide", "design": {"metal": "TiN(001)", "substrate": "Pt2Si(112)"}, "interface": "TiN(001) on Pt₂Si(112) (ThH₂ structure)", "metal_structure": "rock salt", "model": "A clean film on a clean face, at 0 K. It is strained to a common cell with at least six of its atoms to a layer, and never to a smaller one or a multiple of that, even where the two lattices match, so it usually meets the face at many different sites. The work of adhesion is the work to part them, or twice the metal's surface energy if that is less. The contact angle follows from it by the Young–Dupré equation.", "method": "r²SCAN+rVV10 with PAW at 450 eV, in the DFT code. The learned potential PET-MAD searched for the face's reconstruction and the film's placing, and DFT relaxed the lowest that it found, with the ceramic's lower half held and the film's outer layers rigid. There is no dipole correction. Each material's crystal and surface energy, and an insulator's band edges, were calculated once beforehand, and aren't among this design's timed runs.", "check_against_measurements": {"summary": "No measurement of wetting was found for these crystals, so the values are unchecked. On insulating oxides and halides, the same method's changes were 0.73 J/m² off, against 0.84 for predicting none.", "properties": {}}, "warnings": ["The film is perfectly ordered, and none of its elements is let gather at a face. Its contact angle is only formal."], "work_of_adhesion_J_per_m2": 1.92, "work_to_part_J_per_m2": 1.92, "work_to_part_before_sides_relax_J_per_m2": 2.94, "work_to_part_by_PET_MAD_J_per_m2": 1.17, "given_back_as_sides_relax_J_per_m2": {"film": 0.98, "ceramic": 0.04}, "contact_angle_degrees": 85, "metal_surface_energy_J_per_m2": 1.78, "ceramic_surface_energy_mean_of_both_faces_J_per_m2": 1.81, "first_layer_above_highest_ceramic_atom_angstrom": 2.59, "first_layer_to_nearest_ceramic_atom": {"N–Si": {"least_angstrom": 2.76, "mean_angstrom": 3.47, "film_atoms": 8, "film_atoms_near_the_least": 2, "near_means_within_angstrom": 0.35}, "N–Pt": {"least_angstrom": 3.13, "mean_angstrom": 3.29, "film_atoms": 8, "film_atoms_near_the_least": 8, "near_means_within_angstrom": 0.35}, "Ti–Si": {"least_angstrom": 2.66, "mean_angstrom": 3.15, "film_atoms": 8, "film_atoms_near_the_least": 2, "near_means_within_angstrom": 0.35}, "Ti–Pt": {"least_angstrom": 2.62, "mean_angstrom": 2.84, "film_atoms": 8, "film_atoms_near_the_least": 6, "near_means_within_angstrom": 0.35}}, "in_the_top_angstrom_of_a_cell_of_the_bare_face": "1 Si and 2 Pt", "area_angstrom2": 67.9, "film_principal_strains": [0.021, -0.0688], "angle_as_laid_between_film_shortest_in_plane_bond_and_face_shortest_repeat_degrees": 42.4, "k_mesh": [5, 2, 1], "crystals": ["Pt₂Si is indexed in I4/mmm, with a = 3.935 Å, c = 5.933 Å, as DFT relaxed it. It started from the Crystallography Open Database's entry 1539010, which PET-MAD relaxed first."], "structure_relaxed_by_PET_MAD": {"cell_angstrom": [[-5.564, 0.0, 0.0], [0.0, -12.201, 0.0], [0.0, 0.0, 28.293]], "elements": ["Si", "Si", "Si", "Pt", "Pt", "Pt", "Pt", "Pt", "Pt", "Si", "Si", "Si", "Pt", "Pt", "Pt", "Pt", "Pt", "Pt", "Si", "Si", "Si", "Pt", "Pt", "Pt", "Pt", "Pt", "Pt", "Pt", "Pt", "Pt", "Pt", "Pt", "Pt", "Si", "Si", "Si", "Pt", "Pt", "Pt", "Pt", "Pt", "Pt", "Si", "Si", "Si", "Ti", "Ti", "Ti", "Ti", "Ti", "Ti", "Ti", "Ti", "N", "N", "N", "N", "N", "N", "N", "N", "Ti", "Ti", "Ti", "Ti", "Ti", "Ti", "Ti", "Ti", "N", "N", "N", "N", "N", "N", "N", "N", "Ti", "Ti", "Ti", "Ti", "Ti", "Ti", "Ti", "Ti", "N", "N", "N", "N", "N", "N", "N", "N", "Ti", "Ti", "Ti", "Ti", "Ti", "Ti", "Ti", "Ti", "N", "N", "N", "N", "N", "N", "N", "N"], "positions_angstrom": [[-2.785, -5.712, 5.5], [-2.785, -1.645, 5.5], [-2.785, -9.779, 5.5], [-4.129, -7.745, 5.642], [-4.129, -3.678, 5.642], [-4.129, -11.812, 5.642], [-1.443, -7.745, 5.645], [-1.443, -3.678, 5.645], [-1.443, -11.812, 5.645], [-0.001, -7.744, 7.542], [-0.001, -3.677, 7.542], [-0.001, -11.811, 7.542], [-1.387, -5.711, 7.583], [-1.387, -1.644, 7.583], [-1.387, -9.778, 7.583], [-4.179, -5.71, 7.583], [-4.179, -1.644, 7.583], [-4.179, -9.777, 7.583], [-2.782, -5.71, 9.574], [-2.782, -1.643, 9.574], [-2.782, -9.777, 9.574], [-4.173, -7.743, 9.574], [-4.173, -3.676, 9.574], [-4.173, -11.81, 9.574], [-1.391, -7.743, 9.574], [-1.391, -3.676, 9.574], [-1.391, -11.81, 9.574], [-1.385, -5.701, 11.57], [-1.394, -1.645, 11.617], [-1.384, -9.789, 11.572], [-4.178, -5.703, 11.568], [-4.17, -1.647, 11.611], [-4.177, -9.79, 11.569], [0.001, -7.744, 11.63], [-0.0, -3.667, 11.666], [0.001, -11.822, 11.665], [-4.121, -7.748, 13.579], [-4.149, -3.719, 13.646], [-4.147, -11.777, 13.645], [-1.429, -7.746, 13.587], [-1.413, -3.716, 13.652], [-1.412, -11.778, 13.65], [-2.78, -5.729, 13.625], [-2.782, -1.647, 13.669], [-2.779, -9.765, 13.625], [-4.209, -10.829, 16.36], [-4.22, -7.75, 16.244], [-4.208, -4.67, 16.361], [-4.191, -13.85, 16.124], [-6.986, -10.829, 16.372], [-6.995, -7.75, 16.281], [-6.986, -4.67, 16.369], [-7.001, -13.849, 16.169], [-5.598, -9.301, 16.412], [-5.598, -6.198, 16.412], [-5.596, -3.132, 16.432], [-5.595, -12.367, 16.432], [-2.817, -9.303, 16.419], [-2.818, -6.193, 16.417], [-2.818, -3.15, 16.529], [-2.818, -12.348, 16.529], [-5.597, -12.345, 18.551], [-5.596, -9.269, 18.532], [-5.596, -6.229, 18.532], [-5.597, -3.153, 18.55], [-2.816, -12.342, 18.553], [-2.816, -9.272, 18.537], [-2.816, -6.226, 18.538], [-2.816, -3.156, 18.553], [-4.207, -10.806, 18.496], [-4.204, -7.749, 18.478], [-4.207, -4.692, 18.497], [-4.207, -13.85, 18.52], [-6.985, -10.806, 18.497], [-6.988, -7.749, 18.478], [-6.984, -4.692, 18.497], [-6.985, -13.85, 18.513], [-4.205, -10.8, 20.681], [-4.205, -7.75, 20.681], [-4.205, -4.699, 20.681], [-4.205, -13.85, 20.681], [-6.987, -10.8, 20.681], [-6.987, -7.75, 20.681], [-6.987, -4.699, 20.681], [-6.987, -13.85, 20.681], [-5.596, -9.275, 20.681], [-5.596, -6.224, 20.681], [-5.596, -3.174, 20.681], [-5.596, -12.325, 20.681], [-2.814, -9.275, 20.681], [-2.814, -6.224, 20.681], [-2.814, -3.174, 20.681], [-2.814, -12.325, 20.681], [-5.596, -12.325, 22.793], [-5.596, -9.275, 22.793], [-5.596, -6.224, 22.793], [-5.596, -3.174, 22.793], [-2.814, -12.325, 22.793], [-2.814, -9.275, 22.793], [-2.814, -6.224, 22.793], [-2.814, -3.174, 22.793], [-4.205, -10.8, 22.793], [-4.205, -7.75, 22.793], [-4.205, -4.699, 22.793], [-4.205, -13.85, 22.793], [-6.987, -10.8, 22.793], [-6.987, -7.75, 22.793], [-6.987, -4.699, 22.793], [-6.987, -13.85, 22.793]]}, "structure_relaxed_by_DFT": {"cell_angstrom": [[-5.564, 0.0, 0.0], [0.0, -12.201, 0.0], [0.0, 0.0, 28.293]], "elements": ["Si", "Si", "Si", "Pt", "Pt", "Pt", "Pt", "Pt", "Pt", "Si", "Si", "Si", "Pt", "Pt", "Pt", "Pt", "Pt", "Pt", "Si", "Si", "Si", "Pt", "Pt", "Pt", "Pt", "Pt", "Pt", "Pt", "Pt", "Pt", "Pt", "Pt", "Pt", "Si", "Si", "Si", "Pt", "Pt", "Pt", "Pt", "Pt", "Pt", "Si", "Si", "Si", "Ti", "Ti", "Ti", "Ti", "Ti", "Ti", "Ti", "Ti", "N", "N", "N", "N", "N", "N", "N", "N", "Ti", "Ti", "Ti", "Ti", "Ti", "Ti", "Ti", "Ti", "N", "N", "N", "N", "N", "N", "N", "N", "Ti", "Ti", "Ti", "Ti", "Ti", "Ti", "Ti", "Ti", "N", "N", "N", "N", "N", "N", "N", "N", "Ti", "Ti", "Ti", "Ti", "Ti", "Ti", "Ti", "Ti", "N", "N", "N", "N", "N", "N", "N", "N"], "positions_angstrom": [[-2.785, -5.712, 5.5], [-2.785, -1.645, 5.5], [-2.785, -9.779, 5.5], [-4.129, -7.745, 5.642], [-4.129, -3.678, 5.642], [-4.129, -11.812, 5.642], [-1.443, -7.745, 5.645], [-1.443, -3.678, 5.645], [-1.443, -11.812, 5.645], [-0.001, -7.744, 7.542], [-0.001, -3.677, 7.542], [-0.001, -11.811, 7.542], [-1.387, -5.711, 7.583], [-1.387, -1.644, 7.583], [-1.387, -9.778, 7.583], [-4.179, -5.71, 7.583], [-4.179, -1.644, 7.583], [-4.179, -9.777, 7.583], [-2.782, -5.71, 9.574], [-2.782, -1.643, 9.574], [-2.782, -9.777, 9.574], [-4.173, -7.743, 9.574], [-4.173, -3.676, 9.574], [-4.173, -11.81, 9.574], [-1.391, -7.743, 9.574], [-1.391, -3.676, 9.574], [-1.391, -11.81, 9.574], [-1.378, -5.704, 11.552], [-1.384, -1.643, 11.6], [-1.378, -9.783, 11.552], [-4.175, -5.702, 11.556], [-4.157, -1.643, 11.603], [-4.175, -9.785, 11.556], [0.005, -7.744, 11.604], [0.008, -3.667, 11.639], [0.008, -11.82, 11.639], [-4.12, -7.744, 13.551], [-4.141, -3.701, 13.61], [-4.141, -11.786, 13.61], [-1.442, -7.744, 13.547], [-1.403, -3.71, 13.612], [-1.404, -11.777, 13.612], [-2.779, -5.715, 13.595], [-2.745, -1.643, 13.67], [-2.779, -9.772, 13.595], [-4.225, -10.834, 16.237], [-4.229, -7.747, 16.172], [-4.225, -4.661, 16.238], [-4.192, -13.848, 15.907], [-6.994, -10.815, 16.22], [-6.998, -7.747, 16.168], [-6.994, -4.68, 16.221], [-7.038, -13.848, 16.144], [-5.61, -9.302, 16.295], [-5.61, -6.192, 16.296], [-5.601, -3.132, 16.373], [-5.601, -12.364, 16.372], [-2.827, -9.299, 16.316], [-2.827, -6.195, 16.316], [-2.839, -3.158, 16.423], [-2.839, -12.337, 16.423], [-5.607, -12.344, 18.402], [-5.61, -9.266, 18.41], [-5.61, -6.229, 18.41], [-5.607, -3.151, 18.402], [-2.831, -12.341, 18.413], [-2.825, -9.272, 18.403], [-2.825, -6.223, 18.403], [-2.831, -3.153, 18.414], [-4.221, -10.801, 18.39], [-4.217, -7.747, 18.373], [-4.221, -4.693, 18.39], [-4.22, -13.848, 18.43], [-6.998, -10.807, 18.382], [-7.0, -7.747, 18.373], [-6.998, -4.688, 18.382], [-7.001, -13.848, 18.399], [-4.217, -10.798, 20.561], [-4.217, -7.747, 20.561], [-4.217, -4.697, 20.561], [-4.217, -13.848, 20.561], [-6.999, -10.798, 20.561], [-6.999, -7.747, 20.561], [-6.999, -4.697, 20.561], [-6.999, -13.848, 20.561], [-5.608, -9.272, 20.561], [-5.608, -6.222, 20.561], [-5.608, -3.172, 20.561], [-5.608, -12.323, 20.561], [-2.826, -9.272, 20.561], [-2.826, -6.222, 20.561], [-2.826, -3.172, 20.561], [-2.826, -12.323, 20.561], [-5.608, -12.323, 22.673], [-5.608, -9.272, 22.673], [-5.608, -6.222, 22.673], [-5.608, -3.172, 22.673], [-2.826, -12.323, 22.673], [-2.826, -9.272, 22.673], [-2.826, -6.222, 22.673], [-2.826, -3.172, 22.673], [-4.217, -10.798, 22.673], [-4.217, -7.747, 22.673], [-4.217, -4.697, 22.673], [-4.217, -13.848, 22.673], [-6.999, -10.798, 22.673], [-6.999, -7.747, 22.673], [-6.999, -4.697, 22.673], [-6.999, -13.848, 22.673]]}, "run_times": ["search of a film's placings with PET-MAD (109 atoms): 109 s on 16 vCPUs (AMD EPYC).", "r²SCAN+rVV10 relaxation of a slab, 5 runs (45 to 109 atoms): 73 to 501 s each on 16 vCPUs (AMD EPYC, Intel Xeon)."]}